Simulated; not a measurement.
{"material": "A free film of monoclinic (P2₁/c) ZrO2 with (110) faces, 8 layers of cations thick, at its crystal's own lattice, with 1 × (H2O taken up) on each face of the cell", "series": ["A free film of monoclinic (P2₁/c) ZrO2 with (110) faces, 8 layers of cations thick, at its crystal's own lattice, with both faces ended alike. What changes is the ending.", "A free film of a compound in the phase monoclinic (P2₁/c) with (110) faces, 8 layers of cations thick, at its crystal's own lattice, with 1 × (H2O taken up) on each face of the cell. What changes is the compound.", "A free film of ZrO2 with faces that come from the fluorite cube's {110}, 8 layers of cations thick, at its crystal's own lattice, with 1 × (H2O taken up) on each face of the cell. What changes is the phase and its face.", "A free film of monoclinic (P2₁/c) ZrO2 with (110) faces, 8 layers of cations thick, at its crystal's own lattice, with n × (H2O taken up) on each face of the cell. What changes is the number n."], "method": "Plane-wave PAW DFT in VASP 6.6.1, with static nuclei and a 600 eV cutoff, on a neutral periodic film of Zr16O34H4 with 14 Å of vacuum and a dipole correction. It was cut from the crystal's r²SCAN+rVV10 structure (indexed on a cell of 5.130, 5.234 and 5.291 Å at 90.0°, 99.1° and 90.0°), with a face of 5.291 × 7.328 Å at 96.4°. Energies are on a 2×1 k-mesh that is shifted off Γ. Levels are on a 2×2 one with Γ, which can miss a band's edge, and so are HSE06's energies, as differences from r²SCAN+rVV10's. One-shot HSE06 is HSE06's energy and levels on r²SCAN+rVV10's orbitals, without self-consistency. There is no vibrational energy, substrate or electrode. The learned potential PET-MAD, with an electrostatic term of ours, relaxed 453 arrangements of a face on 1 cut of the crystal, with the inside held, and then 40 whole films. With its steps, r²SCAN+rVV10 relaxed 3 structures, and this is the lowest that keeps the phase. The others ended +0.00 and +0.16 eV from it. No larger cell was searched, and no other phase unless the film fell into it. Every atom was free, with no symmetry. The other functionals' values are single points on that structure and on its crystal's. By our own marks, a film keeps its phase if at most a twentieth of its middle layers' bonds break, as few are new, and as vectors they lie within 0.42 Å of the crystal's on average. A bond that moves by over 1.2 Å counts as broken.", "known_errors": ["r²SCAN+rVV10's adsorption energies of water, with no vibrations, against 10 heats measured on oxides' powders: 39% off on average (our mark is 25%), and 10 are too large in size; the changes between them are 59% off (mark 50%), and 26 of 33 go the right way. This missed our marks.", "r²SCAN+rVV10's adsorption energies of water and ammonia, with no vibrations, against 6 from thermal desorption off single faces of TiO2 and MgO: 24% off on average (our mark is 25%), and 5 are too large in size; the changes between them are 40% off (mark 50%), and 6 of 6 go the right way. This met our marks.", "r²SCAN+rVV10's surface energies with water, against 7 measured on powders: 62% off on average (our mark is 25%), and 0 are too large in size; the changes between them are 92% off (mark 50%), and 13 of 17 go the right way. This missed our marks.", "The crystals' ionisation energies in HSE06, one-shot or self-consistent, against 9 from photoemission on oxides and GaN: 7% off on average (our mark is 10%), and 3 are too large in size; the changes between them are 71% off (mark 50%), and 24 of 27 go the right way. This missed our marks.", "A search with twice the effort, from another seed, found a lower form, by over 0.02 J/m², in 3 of 34 films with an ending or moved ions that keep their phase. The largest gain was 0.09 J/m², or 8% of their mean surface energy.", "The records give the forms so found, but a film with no such start may have missed as much.", "With hydrogen on the faces, the levels depend on which of several nearly tied arrangements is lowest. In 33 of our first 94 watered films with several forms, those within 0.1 eV of each other differed by over 0.5 eV in the vacuum's step, and by up to 1.9 eV, or 30% of an ionisation energy.", "In PBEsol, Quantum ESPRESSO's energies for each area differ from VASP's by 1.1% on average, in 82 of our bare films.", "On average over the 319 of our bare ZrO2 films that had both, one-shot HSE06 differs from self-consistent HSE06 by 0.2% in the energy for each area, +0.05 eV (+0.6%) in the ionisation energy and +0.12 eV (+2.4%) in the gap."], "thickness_at_the_crystal's_density_nm": 1.46, "r²SCAN+rVV10_phase": "Of the 78 bonds that its middle has as cut, it has broken 0, and it has made 0 new. As vectors they lie 0.07 Å from the crystal's. The coordination there is 6.7. So it keeps its phase.", "energies": {"about": "The film's energy over that of its crystal and the gases, for the area of its two faces, so it's their mean. The cell takes up 2 H2O, as free molecules at 0 K.", "surface_energy_J_per_m2": {"r²SCAN+rVV10": 0.911, "r²SCAN": 0.746, "PBEsol": 0.655, "LDA": 0.693, "one-shot HSE06": 0.679, "spread_as_percent_of_the_main_value": 28}, "the_compound's_usual_phase": "monoclinic (P2₁/c)", "the_film's_energy_over_that_phase's_crystal_and_the_gases_meV_per_cation": {"r²SCAN+rVV10": 274.0, "r²SCAN": 224.3, "PBEsol": 197.0, "LDA": 208.2, "one-shot HSE06": 204.3}, "coverage": "2.59 × (H2O taken up) per nm²", "energy_of_the_change_from_the_bare_film_eV": {"for": "each (H2O taken up)", "r²SCAN+rVV10": -1.925, "r²SCAN": -1.794, "PBEsol": -1.726, "LDA": -2.094, "one-shot HSE06": -1.667, "methods_agree_on_the_sign": "yes"}}, "r²SCAN+rVV10_stress": {"about": "The film's stress beyond its crystal's, as the mean of its two faces. It's positive where a face would shrink, and x is along the cell's first axis.", "surface_stress_N_per_m": {"xx": -1.99, "yy": 0.39, "xy": -0.19}}, "levels_eV": {"the_top's_vacuum_over_the_bottom's": {"r²SCAN+rVV10": 0.0, "r²SCAN": 0.0, "PBEsol": 0.0, "LDA": 0.0}, "about_the_edges": "Against the vacuum beside each face. The film's own edges are its last filled and first empty levels, wherever in the film they lie. The crystal's edges are those of the bulk, placed by the mean potential at the middle layers' cations, so they leave out surface states and confinement.", "the_film's_own_edges": {"r²SCAN+rVV10": {"top": {"ionisation_energy": 6.81, "electron_affinity": 2.58}, "bottom": {"ionisation_energy": 6.81, "electron_affinity": 2.59}, "gap": 4.23}, "one-shot HSE06": {"top": {"ionisation_energy": 7.58, "electron_affinity": 2.14}, "bottom": {"ionisation_energy": 7.58, "electron_affinity": 2.14}, "gap": 5.44}}, "the_crystal's_edges": {"r²SCAN+rVV10": {"top": {"ionisation_energy": 6.87, "electron_affinity": 2.73}, "bottom": {"ionisation_energy": 6.88, "electron_affinity": 2.73}, "gap": 4.15}, "one-shot HSE06": {"top": {"ionisation_energy": 7.6, "electron_affinity": 2.29}, "bottom": {"ionisation_energy": 7.61, "electron_affinity": 2.29}, "gap": 5.31}}, "change_in_the_crystal's_ionisation_energy_from_the_bare_film_as_the_faces'_mean": {"r²SCAN+rVV10": 0.79, "one-shot HSE06": 0.79, "methods_agree_on_the_sign": "yes"}}, "r²SCAN+rVV10_structure": {"about": "Coordinations are Hoppe's effective ones, with their weighted bond lengths. An anion's charge is Bader's, with its hydrogens'. A face's anions are those down to 1.2 Å under its outer layer of cations.", "space_group_within_0.05_A": "P-1", "its_cut_leaves_two_like_faces": true, "the_crystal": {"coordination": 6.7, "bond_A": 2.143, "bader_charge_e": 2.67, "anions": ["4 O on 3 cations at 2.10 Å, -1.31 e", "4 O on 4 cations at 2.21 Å, -1.36 e"]}, "layers_of_cations_from_the_top": {"coordination": [5.9, 6.7, 6.7, 6.7, 6.7, 6.7, 6.7, 5.9], "bond_A": [2.099, 2.144, 2.137, 2.141, 2.141, 2.137, 2.143, 2.099], "bader_charge_e": [2.63, 2.67, 2.67, 2.67, 2.67, 2.67, 2.67, 2.63]}, "spacings_between_them_A": [1.352, 2.222, 1.469, 2.167, 1.468, 2.222, 1.351], "their_changes_from_the_crystal's_percent": [-11.0, 4.8, -3.4, 2.2, -3.4, 4.8, -11.1], "each_face's_anions_and_any_foreign_ones_inside": {"top": ["4 O on 3 cations at 2.11 Å, -1.31 e", "1 OH on 1 cation at 2.06 Å, -0.68 e", "1 OH on 2 cations at 2.14 Å, -0.69 e"], "bottom": ["4 O on 3 cations at 2.11 Å, -1.31 e", "1 OH on 1 cation at 2.06 Å, -0.68 e", "1 OH on 2 cations at 2.14 Å, -0.69 e"]}, "cell_A": [[5.291, 0.0, 0.0], [-0.814, 7.283, 0.0], [0.0, 0.0, 30.6]], "fractional_positions": {"H": "0.4089 0.2922 0.7705; 0.4623 0.0309 0.7306; 0.5845 0.7718 0.2693; 0.6368 0.5104 0.2295", "O": "0.2977 0.1979 0.7561; 0.9024 0.5290 0.7117; 0.3810 0.5301 0.7114; 0.4985 0.9282 0.7114; 0.0205 0.9992 0.6955; 0.7491 0.2442 0.6684; 0.2701 0.3193 0.6470; 0.9010 0.7292 0.6423; 0.4045 0.7406 0.6412; 0.4785 0.0358 0.5958; 0.9778 0.0442 0.5952; 0.6173 0.4375 0.5916; 0.1325 0.5252 0.5712; 0.8322 0.7635 0.5478; 0.3453 0.8520 0.5274; 0.9865 0.2438 0.5246; 0.4877 0.2519 0.5224; 0.5587 0.5511 0.4774; 0.0599 0.5593 0.4752; 0.7012 0.9510 0.4724; 0.2143 0.0395 0.4520; 0.9141 0.2778 0.4286; 0.4294 0.3653 0.4082; 0.0688 0.7588 0.4046; 0.5680 0.7671 0.4040; 0.6421 0.0624 0.3586; 0.1456 0.0738 0.3576; 0.7764 0.4839 0.3528; 0.2974 0.5589 0.3314; 0.0263 0.8038 0.3043; 0.5483 0.8747 0.2885; 0.6657 0.2729 0.2885; 0.1442 0.2741 0.2881; 0.7482 0.6049 0.2437", "Zr": "0.0985 0.2946 0.7050; 0.1663 0.7470 0.6951; 0.6225 0.4965 0.6601; 0.7096 0.9748 0.6517; 0.1726 0.8014 0.5860; 0.2613 0.2738 0.5806; 0.7076 0.0156 0.5381; 0.7903 0.4874 0.5325; 0.2560 0.3156 0.4673; 0.3389 0.7875 0.4617; 0.7852 0.5293 0.4192; 0.8739 0.0015 0.4138; 0.3370 0.8283 0.3481; 0.4242 0.3066 0.3397; 0.8804 0.0558 0.3047; 0.9481 0.5084 0.2948"}}, "run_times": ["a crystal's r²SCAN+rVV10 relaxation in VASP, with steps from PET-MAD (12 atoms): 274 s on 16 vCPUs (AMD EPYC).", "a search of the faces with the learned potential PET-MAD, 5 runs (48 to 54 atoms): 105 to 347 s each on 16 vCPUs (AMD EPYC, Intel Xeon).", "a film's r²SCAN+rVV10 relaxation in VASP, with steps from PET-MAD, 4 runs (48 to 54 atoms): 481 to 1,407 s each on 16 vCPUs (AMD EPYC).", "relaxations with the learned potential PET-MAD, 2 runs (48 to 54 atoms): 30 to 35 s each on 8 vCPUs (AMD EPYC).", "a film's single points in VASP, in r²SCAN+rVV10, r²SCAN, PBEsol and the LDA, with Bader's charges by critic2, 2 runs (48 to 54 atoms): 1,003 to 1,426 s each on 16 vCPUs (AMD EPYC).", "a film's one-shot HSE06 single point in VASP, after one in r²SCAN+rVV10, 2 runs (48 to 54 atoms): 578 to 984 s each on 16 vCPUs (AMD EPYC, Intel Xeon).", "a crystal's single points in VASP, in r²SCAN+rVV10, r²SCAN, PBEsol and the LDA, with Bader's charges by critic2 (12 atoms): 163 s on 8 vCPUs (Intel Xeon).", "a crystal's one-shot HSE06 single point in VASP, after one in r²SCAN+rVV10, 2 runs (12 atoms): 160 to 197 s each on 8 vCPUs (AMD EPYC, Intel Xeon).", "a crystal's single points in VASP, in r²SCAN+rVV10, r²SCAN, PBEsol and the LDA, with Bader's charges by critic2 (12 atoms): 179 s on 16 vCPUs (AMD EPYC).", "a film's HSE06 single point in VASP, after one in r²SCAN+rVV10 (48 atoms): 4,874 s on 32 vCPUs (AMD EPYC).", "a crystal's HSE06 single point in VASP, after one in r²SCAN+rVV10 (12 atoms): 1,028 s on 32 vCPUs (AMD EPYC).", "a molecule's r²SCAN+rVV10 relaxation in VASP, and its single points in the other functionals (3 atoms): 457 s on 16 vCPUs (AMD EPYC)."]}